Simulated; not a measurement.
{"formula": "NiTiTe2", "space_group": "Cmce", "property": "optical response and colour of a metal", "method": {"name": "r²SCAN+rVV10", "program": "dft", "known_error": "In our tests on 21 metals, its reflectance near 633 nm missed the measured one by 4 percentage points in the median, but by 19 to 28 in copper, TiN and AuAl₂, and in an earlier test by 38 in VN."}, "notes": ["The spectrum is that of independent particles, without local fields or spin–orbit coupling. The free electrons' damping isn't calculated, but taken as 0.1 eV. The transitions between bands are smeared by 0.1 eV, and their lifetimes, which would smooth peaks and dips, are left out.", "A reflectance is a flat surface's at normal incidence, and the colour is that of its mirror reflection in daylight. They and ε are means over polarisations. The film is free-standing and has that mean ε, and the sunlight is AM1.5G. The sphere is far smaller than the wavelength, and a value for a range is a mean over photon energy.", "Local fields would change ε most for light polarised perpendicular to its layers.", "The lowest plasmon is taken as the first energy at which ε₁ rises through zero with an ε₂ under 2, or under 5 if that zero is sharp. The strongest peak of energy loss can lie far higher. Over 8 eV ε₁ often grazes zero, so the plasmon can be many eV wide, and another zero could have counted. Its energy hasn't been tested against measurement."], "values": {"unscreened_plasma_energy_of_free_electrons_eV": 1.83, "least_unscreened_plasma_energy_over_polarisations_eV": 0.93, "polarisation_of_plasmon_and_onset": "along a", "lowest_plasmon_eV": 17.77, "interband_onset_eV": null, "reflectance_percent": {"450 nm": 43, "550 nm": 43, "633 nm": 42, "650 nm": 42}, "permittivity_at_633_nm": {"ε1": 7.9, "ε2": 14}, "interband_ε2": {"0.5 eV": 19, "0.75 eV": 21, "1 eV": 12, "1.25 eV": 13, "1.5 eV": 16, "2 eV": 14, "3 eV": 12, "5 eV": 7.4}, "colour_CIELAB": {"L*": 71, "a*": 2, "b*": 0, "C*": 2}, "sunlight_absorbed_by_an_opaque_piece_percent": 57, "daylight_through_a_10_nm_film_percent": 34, "width_of_hyperbolic_range_eV": 0.0, "absorption_of_a_small_sphere_in_water_um2_per_um3": {"400 to 700 nm": 13, "700 to 1350 nm": 5.0}, "mean_interband_ε2_from_800_to_2500_nm": 16}, "structure": {"cell": {"a": 7.827, "b": 14.543, "c": 6.373}, "sites": [["Ni", "8f", 0, 0.0596, 0.1387], ["Ti", "8d", 0.2851, 0, 0], ["Te", "8e", 0.25, 0.157, 0.25], ["Te", "8f", 0, 0.1067, 0.7478]], "relaxed_in": "r²SCAN+rVV10", "starting_structure": "a calculated one from the Alexandria database"}, "ground_state": {"method": "r²SCAN+rVV10", "program": "dft", "energy_above_hull_meV_per_atom": 0, "magnetic_order": "none"}, "notes_on_the_results": {"notes": ["The free electrons' plasma energy is 1.83 eV (2.4 along a, 0.9 along b and 1.8 along c). The plasmon is given for light polarised along a, where the crystal conducts best. That polarisation's ε₁ first rises through zero at 0.47 eV, but with an ε₂ of 26 that is too damped to count as a plasmon. The lowest zero that is sharp, or has little loss, is the plasmon at 17.77 eV.", "Up to 8 eV, the mean ε₂ of the transitions between bands has a local peak of 16 at 1.5 eV. For light polarised along a, the ε₂ of the transitions between bands is already over 1 at 0.3 eV, the lowest energy that is looked at, so no onset is given. A clear window, in which it stays under 1 just above the plasmon, is looked for only where the plasmon lies under 5 eV.", "At 633 nm, by axis, ε is 6.6 + 16i along a, 10 + 6.1i along b and 6.5 + 20i along c. Depending on the polarisation, it reflects 45% along a, 32% along b and 50% along c, a contrast of 18 points.", "The absorption of a small sphere of it in water has no strong, clear peak between 0.5 and 5 eV, but rises to 48 μm² per μm³ by 5 eV. The sphere's plasmon needs ε₁ near −3.5 and a small ε₂.", "From 4.54 eV to 5.61 eV, ε₁ is negative for one polarisation and positive for another, and that is the widest of several such stretches. But to count as hyperbolic it has to be larger in size than ε₂ in both, and no such range is 0.05 eV wide. Within that stretch it comes nearest at 5.08 eV, where ε is 2.4 + 5.7i along a, 5.6 + 10i along b and −1.0 + 6.7i along c."]}, "run_times": {"this_property": ["r²SCAN+rVV10 single point with independent-particle optics (16 atoms, 160 k-points, 80-point k-mesh for the optics, 267 bands, k·p interpolation between the k-points): 2.6 min on 16 vCPUs (Intel Xeon)."]}}